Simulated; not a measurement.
{"formula": "C13H13N3O", "space_group": "Pc", "property": "electric field gradients and quadrupole couplings", "method": {"name": "r²SCAN+rVV10", "program": "dft", "known_error": "In our tests on 74 crystals, 83 quadrupole couplings of various elements lay typically 10% from the measured ones, and within 25% four times in five, though small ones can be far off."}, "notes": ["The gradients are for atoms at rest. Vzz is the tensor's principal value of largest size. A coupling is the size of eQVzz/h, for the isotope's tabulated quadrupole moment Q (Stone, IAEA, INDC(NDS)-0833, 2021). A site's number counts its element's sites in the structure's order.", "Our tests had no ²H, and no ¹⁴N in a molecule. Where water or a CH₃, NH₃ or NH₄ group turns, a measured coupling is an average, and can be far smaller.", "The remaining notes are on the crystal's structure and ground state.", "In a crystal of molecules, the gap in r²SCAN+rVV10 was typically 35 to 45% narrower than by G₀W₀ in our tests."], "caution": "Some of these results are doubtful; see the notes after them.", "structure": {"cell": {"a": 6.465, "b": 7.986, "c": 12.309, "beta": 120.84}, "sites": [["C", "2a", 0, 0.0177, 0], ["C", "2a", 0.007, 0.476, 0.5282], ["C", "2a", 0.0101, 0.4129, 0.4233], ["C", "2a", 0.209, 0.3302, 0.4342], ["C", "2a", 0.2123, 0.4518, 0.6469], ["C", "2a", 0.2258, 0.9121, 0.5829], ["C", "2a", 0.2522, 0.1725, 0.9043], ["C", "2a", 0.3527, 0.1651, 0.0346], ["C", "2a", 0.4132, 0.3065, 0.554], ["C", "2a", 0.4118, 0.3683, 0.66], ["C", "2a", 0.6681, 0.1489, 0.4914], ["C", "2a", 0.7917, 0.433, 0.0141], ["C", "2a", 0.9101, 0.0334, 0.8699], ["H", "2a", 0.2055, 0.2796, 0.3519], ["H", "2a", 0.2163, 0.5013, 0.2308], ["H", "2a", 0.2999, 0.0822, 0.1844], ["H", "2a", 0.3454, 0.2312, 0.8621], ["H", "2a", 0.5274, 0.2205, 0.0975], ["H", "2a", 0.5688, 0.3485, 0.7533], ["H", "2a", 0.6238, 0.4929, 0.9436], ["H", "2a", 0.7517, 0.2077, 0.6693], ["H", "2a", 0.7351, 0.0167, 0.302], ["H", "2a", 0.7876, 0.3031, 0.9848], ["H", "2a", 0.7945, 0.4307, 0.1035], ["H", "2a", 0.8503, 0.426, 0.33], ["H", "2a", 0.9674, 0.0614, 0.6496], ["O", "2a", 0.5409, 0.1615, 0.3762], ["N", "2a", 0.0347, 0.1089, 0.8244], ["N", "2a", 0.6196, 0.2211, 0.5768], ["N", "2a", 0.8799, 0.0587, 0.5527]], "relaxed_in": "r²SCAN+rVV10", "starting_structure": "a measured one from the Crystallography Open Database"}, "values": {"sites": {"C1": {"Vzz_1e21_V_per_m2": -2.98, "asymmetry": 0.35}, "C2": {"Vzz_1e21_V_per_m2": 2.44, "asymmetry": 0.4}, "C3": {"Vzz_1e21_V_per_m2": 2.73, "asymmetry": 0.22}, "C4": {"Vzz_1e21_V_per_m2": 2.32, "asymmetry": 0.37}, "C5": {"Vzz_1e21_V_per_m2": 2.76, "asymmetry": 0.18}, "C6": {"Vzz_1e21_V_per_m2": 3.09, "asymmetry": 0.23}, "C7": {"Vzz_1e21_V_per_m2": 2.35, "asymmetry": 0.82}, "C8": {"Vzz_1e21_V_per_m2": 3.02, "asymmetry": 0.13}, "C9": {"Vzz_1e21_V_per_m2": -3.0, "asymmetry": 0.1}, "C10": {"Vzz_1e21_V_per_m2": 1.96, "asymmetry": 0.47}, "C11": {"Vzz_1e21_V_per_m2": 2.06, "asymmetry": 0.72}, "C12": {"Vzz_1e21_V_per_m2": 0.57, "asymmetry": 0.2}, "C13": {"Vzz_1e21_V_per_m2": 2.08, "asymmetry": 0.98}, "H1": {"Vzz_1e21_V_per_m2": 2.9, "asymmetry": 0.05, "isotope": "2H", "quadrupole_coupling_size_MHz": 0.2, "highest_NQR_line_MHz": 0.153}, "H2": {"Vzz_1e21_V_per_m2": 2.85, "asymmetry": 0.08, "isotope": "2H", "quadrupole_coupling_size_MHz": 0.197, "highest_NQR_line_MHz": 0.151}, "H3": {"Vzz_1e21_V_per_m2": 2.69, "asymmetry": 0.07, "isotope": "2H", "quadrupole_coupling_size_MHz": 0.186, "highest_NQR_line_MHz": 0.143}, "H4": {"Vzz_1e21_V_per_m2": 2.86, "asymmetry": 0.09, "isotope": "2H", "quadrupole_coupling_size_MHz": 0.198, "highest_NQR_line_MHz": 0.153}, "H5": {"Vzz_1e21_V_per_m2": 2.91, "asymmetry": 0.06, "isotope": "2H", "quadrupole_coupling_size_MHz": 0.201, "highest_NQR_line_MHz": 0.154}, "H6": {"Vzz_1e21_V_per_m2": 2.87, "asymmetry": 0.09, "isotope": "2H", "quadrupole_coupling_size_MHz": 0.198, "highest_NQR_line_MHz": 0.153}, "H7": {"Vzz_1e21_V_per_m2": 2.77, "asymmetry": 0.02, "isotope": "2H", "quadrupole_coupling_size_MHz": 0.191, "highest_NQR_line_MHz": 0.144}, "H8": {"Vzz_1e21_V_per_m2": 3.13, "asymmetry": 0.23, "isotope": "2H", "quadrupole_coupling_size_MHz": 0.216, "highest_NQR_line_MHz": 0.175}, "H9": {"Vzz_1e21_V_per_m2": 2.83, "asymmetry": 0.07, "isotope": "2H", "quadrupole_coupling_size_MHz": 0.195, "highest_NQR_line_MHz": 0.15}, "H10": {"Vzz_1e21_V_per_m2": 2.77, "asymmetry": 0.02, "isotope": "2H", "quadrupole_coupling_size_MHz": 0.192, "highest_NQR_line_MHz": 0.145}, "H11": {"Vzz_1e21_V_per_m2": 2.82, "asymmetry": 0.04, "isotope": "2H", "quadrupole_coupling_size_MHz": 0.195, "highest_NQR_line_MHz": 0.148}, "H12": {"Vzz_1e21_V_per_m2": 2.87, "asymmetry": 0.07, "isotope": "2H", "quadrupole_coupling_size_MHz": 0.198, "highest_NQR_line_MHz": 0.152}, "H13": {"Vzz_1e21_V_per_m2": 2.9, "asymmetry": 0.25, "isotope": "2H", "quadrupole_coupling_size_MHz": 0.2, "highest_NQR_line_MHz": 0.163}, "O": {"Vzz_1e21_V_per_m2": -14.1, "asymmetry": 0.45, "isotope": "17O", "quadrupole_coupling_size_MHz": 8.73, "highest_NQR_line_MHz": 2.53}, "N1": {"Vzz_1e21_V_per_m2": -8.78, "asymmetry": 0.27, "Vzz_axis": "at 58° to its shortest bond (to C)", "isotope": "14N", "quadrupole_coupling_size_MHz": 4.34, "highest_NQR_line_MHz": 3.55}, "N2": {"Vzz_1e21_V_per_m2": -8.18, "asymmetry": 0.28, "Vzz_axis": "at 89° to the line to its nearest atom, an H", "isotope": "14N", "quadrupole_coupling_size_MHz": 4.04, "highest_NQR_line_MHz": 3.32}, "N3": {"Vzz_1e21_V_per_m2": -8.03, "asymmetry": 0.35, "Vzz_axis": "at 87° to the line to its nearest atom, an H", "isotope": "14N", "quadrupole_coupling_size_MHz": 3.97, "highest_NQR_line_MHz": 3.32}}}, "ground_state": {"method": "r²SCAN+rVV10", "program": "dft", "energy_above_hull_meV_per_atom": 159, "magnetic_order": "none"}, "notes_on_the_results": {"notes": ["By Löwdin's projections, N1's p orbital along the axis of Vzz holds 1.58 electrons, and the two across it 1.17 each on average; N2's p orbital along the axis of Vzz holds 1.62 electrons, and the two across it 1.24 each on average; N3's p orbital along the axis of Vzz holds 1.62 electrons, and the two across it 1.24 each on average. These counts move charge from anions to cations, so they compare only between sites with like neighbours, and to about 0.03 electron. In our tests such counts followed large changes of a gradient, but not always those of about 10%.", "Where the asymmetry is near 1, Vzz's sign and axis say little.", "The remaining notes are on the crystal's structure and ground state.", "Its volume ends 6% smaller than in the measured structure from which it began. The calculation leaves out thermal and zero-point expansion."]}, "run_times": {"this_property": ["r²SCAN+rVV10 single point with electric field gradients (60 atoms, 72 k-points): 25 s on 16 vCPUs (AMD EPYC).", "r²SCAN+rVV10 single point (60 atoms, 72 k-points): 36 s on 16 vCPUs (AMD EPYC).", "Together these used 16 vCPU-minutes."]}}